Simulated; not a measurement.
{"formula": "CsSnI3", "space_group": "Pnma", "property": "band gap", "method": {"name": "HSE06, without phonons or spin–orbit coupling, but for the values that name the coupling", "program": "dft", "known_error": "In our tests on 31 oxides and halides of Zn, Cd, Ga, In, Ge, Sn or Sb, HSE06's gap was nearly always narrower than the measured one, by 0.55 eV on average."}, "notes": ["HSE06's band edges were sought on its k-mesh, at points where the ground state's bands lie at or near their edges, and where its own levels pointed to a narrower gap. So a place that symmetry doesn't fix is usually taken from those bands, and is only rough.", "The change that spin–orbit coupling makes to the gap is from HSE06 made self-consistent with it.", "HSE06's band edges weren't searched for again with the coupling, so its gap with that may really be narrower.", "If this is a halide perovskite, its gap with the coupling is far too narrow: in our tests by 0.5 eV with germanium, and in static cubic cells by 1.1 to 2.1 with tin and 1.5 with lead.", "Coordinates of k are in the reciprocal axes of the conventional cell."], "caution": "The crystal's structure or ground state is in some doubt; see the notes after the results.", "values": {"band_gap_eV": 2.68, "gap_type": "indirect", "valence_top_at": "near k = (0, 0.17, 0)", "conduction_bottom_at": "near k = (0.46, 0, 0)", "least_direct_gap_eV": 2.76, "least_direct_gap_at": "near k = (0.34, 0, 0)", "band_gap_with_spin_orbit_eV": 2.52, "least_direct_gap_with_spin_orbit_eV": 2.57}, "structure": {"cell": {"a": 10.393, "b": 4.711, "c": 17.707}, "sites": [["Cs", "4c", 0.0856, 0.25, 0.1694], ["Sn", "4c", 0.3442, 0.25, 0.9383], ["I", "4c", 0.204, 0.25, 0.791], ["I", "4c", 0.3349, 0.25, 0.4993], ["I", "4c", 0.4678, 0.25, 0.1183]], "relaxed_in": "r²SCAN+rVV10", "starting_structure": "a measured one from the Crystallography Open Database"}, "ground_state": {"method": "r²SCAN+rVV10", "program": "dft", "energy_above_hull_meV_per_atom": 0, "band_gap_eV": 2.3, "band_gap_with_spin_orbit_eV": 2.15, "magnetic_order": "none"}, "notes_on_the_results": {"notes": ["The remaining notes are on the crystal's structure and ground state.", "The ground state's band edges weren't searched for again with spin–orbit coupling, so its gap with that may be too wide."]}, "run_times": {"this_property": ["HSE06 single point with band energies (20 atoms, 10 k-points, bands at 10 k-points): 32 s on 32 vCPUs (AMD EPYC).", "HSE06 single point with band energies (20 atoms, 6 k-points, bands at 3 k-points): 27 s on 32 vCPUs (AMD EPYC).", "HSE06+SOC single point with band energies (20 atoms, 6 k-points, bands at 3 k-points): 3.6 min on 32 vCPUs (Intel Xeon).", "Together these used 2.4 vCPU-hours."]}}